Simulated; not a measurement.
{"formula": "Co2GeS4", "space_group": "Fd-3m", "property": "plasma frequency and Fermi velocity", "method": {"name": "r²SCAN", "program": "The DFT code and BoltzTraP2 26.3.1", "known_error": "In our tests on 28 metals, its plasma frequencies missed the measured ones by 13% in the median and were mostly too high, most of all in the magnets Fe and FeSn, at 1.7 and 2.6 times the measured."}, "notes": ["BoltzTraP2 interpolated the bands from 220 irreducible k-points. The sums over the Fermi surface are at 300 K, without spin–orbit coupling. The plasma frequency is Drude's, unscreened. All electrons are taken to have one mean free path λ, which isn't calculated. Correlations that make electrons heavier are left out.", "These are the figures of the magnetic order that is given, and can change much with that order.", "The remaining notes are on the crystal's structure and ground state.", "Without a U, r²SCAN can turn an insulating sulfide or selenide with moments into a metal, as r²SCAN did GaV₄S₈ in our tests, though most such metals had no gap in HSE06 either.", "r²SCAN can give a metal moments that are too large, or that the real one lacks, and can choose the wrong order."], "values": {"plasma_frequency_eV": 2.77, "rms_fermi_velocity_1e5_m_per_s": 3.63, "resistivity_times_mean_free_path_1e-16_ohm_m2": 24.8, "spin_polarisation_of_current_percent": 71}, "structure": {"origin_choice": 2, "cell": {"a": 9.719}, "sites": [["Co", "16c", 0, 0, 0], ["Ge", "8b", 0.375, 0.375, 0.375], ["S", "32e", 0.2366, 0.2366, 0.2366]], "relaxed_in": "r²SCAN", "starting_structure": "a calculated one from the Open Quantum Materials Database"}, "ground_state": {"method": "r²SCAN", "program": "dft", "energy_above_hull_meV_per_atom": 93, "magnetic_order": "ferromagnetic"}, "notes_on_the_results": {"notes": ["The mean plasma frequency is 2.56 eV for the majority spin and 1.05 eV for the minority spin, which add in squares. In these sums the two spins have 0.34 and 0.02 states per eV and atom, with root-mean-square velocities of 3.46 and 5.68 × 10⁵ m/s. With one relaxation time, the current's spin polarisation is 71%, in favour of the majority spin."]}, "run_times": {"this_property": ["r²SCAN single point with band energies, 7 runs (14 atoms, 7×7×7 k-mesh, spin-polarised): from 10 s (bands at 45 k-points) to 53 s (bands at 320 k-points) on 16 vCPUs (AMD EPYC), summing to 3.5 min.", "BoltzTraP2, band interpolation and Boltzmann transport, 4 runs (14 atoms, 7 bands): from 3 s (20 irreducible k-points) to 5 s (220 irreducible k-points) on 4 vCPUs (AMD EPYC), summing to 14 s.", "Together these used 57 vCPU-minutes."]}}